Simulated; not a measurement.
{"formula": "In2O3", "space_group": "Ia-3", "property": "point defect", "of": {"defect": "As on O's site"}, "method": {"name": "r²SCAN supercell at one k-point, searched from several starting structures in PBEsol, relaxed in VASP, given its energies by single points in our DFT code, corrected for its size, and set against HSE06's band edges, with VASP's changes of energy in a larger supercell of 160 atoms", "program": "VASP 6.6.1 for the supercells' structures, with our DFT code for their energies, our DFT code for the band edges and the permittivity, and pydefect 0.10.1 for the correction", "known_error": "This sort of defect wasn't checked systematically, but donors' levels deeper than 0.1 eV were 0.4 eV from measured ones on average, and anion vacancies' 0.6 eV; formation energies were 0.5 eV off for Schottky and Frenkel pairs, nearly all in halides, and a like calculation of neutral oxygen vacancies was 0.8 eV off; those tests had no larger supercell. All those tests but the oxygen vacancies' had VASP's energies for the supercells, and not our DFT code's. The cells weren't relaxed again in our DFT code, which would usually change the energies only slightly."}, "notes": ["The remaining notes are on the crystal's structure and ground state.", "The gap of an oxide of Zn, Cd, In or tetravalent Sn in r²SCAN is often half the real one."], "caution": "Some of these results are doubtful; see the notes after them.", "values": {"host_band_gap_eV": 2.6, "stable_charges": [3, 1, 0], "further_charges_may_be_stable": true, "transition_levels": [{"charges": "+3/+1", "above_valence_band_eV": 1.99, "below_conduction_band_eV": 0.6}, {"charges": "+1/0", "above_valence_band_eV": null, "below_conduction_band_eV": null}], "formation_energy_with_fermi_level_at_valence_band_top_eV": {"+3": -2.81, "+2": -0.41, "+1": 1.17, "0": null, "-1": 6.89}, "formation_energy_with_fermi_level_in_mid_gap_eV": null, "growth_for_these_energies": {"favours_the_defect": "most", "chemical_potentials_from_elements_at_0_K_eV": {"As": 0.0, "O": -2.56}, "in_equilibrium_with": ["elemental As", "solid InAs from the Materials Project"]}}, "structure": {"cell": {"a": 10.158}, "sites": [["In", "8a", 0, 0, 0], ["In", "24d", 0.2839, 0, 0.25], ["O", "48e", 0.0954, 0.1402, 0.6321]], "relaxed_in": "r²SCAN", "starting_structure": "a measured one from the Crystallography Open Database"}, "ground_state": {"method": "r²SCAN", "program": "our DFT code", "energy_above_hull_meV_per_atom": 0, "magnetic_order": "none"}, "notes_on_the_results": {"notes": ["Charges from +3 to −1 were calculated, in a supercell of 80 atoms whose images lie 10.2 Å apart. There, at one mean-value k-point, away from Γ, VASP relaxed 40 defect structures with PBEsol, and then, with r²SCAN, the best at each charge that the defect held. A relaxation stops, often at its first step in the second functional, once it is predicted to gain under 4 meV more in the first or 8 meV in the second, and that gain is counted. One that runs out of steps may have up to 50 meV left. The size correction (after Kumagai and Oba) uses a static permittivity of 10.5.", "Aligned by the mean electrostatic potential, HSE06's valence-band top lies 0.72 eV below r²SCAN's, and its conduction-band bottom 0.21 eV above r²SCAN's, whose gap is 1.66 eV with the supercell's settings. Unless it is said below, a deep level stays put while those edges move, so its depth changes by that edge's shift.", "The formation energies and levels are from single points in our DFT code with r²SCAN, at the same k-point, on the structures that VASP relaxed: the perfect cell's and the defect's at charges of +3, +2, +1, 0 and −1. The elements' energies are our DFT code's too, as the chemical potentials are. The structures, the spins, the orbitals that decide which states count, the band masses and the changes in the larger supercell are VASP's. So are r²SCAN's own gap and band edges above.", "With r²SCAN, VASP also relaxed the states that are stable or nearly so in a larger supercell, of 160 atoms whose images lie 14.4 Å apart, and corrected them likewise. That changed their energies by +0.05 eV at +3, +0.04 eV at +2 and +0.01 eV at +1. The results include those changes, while the structures and any other state's energy are the first cell's. Counting from the valence-band top, the first cell alone gave (+3/+1) at 2.01 eV; (+1/0) not settled.", "The level (+3/+1) takes more than one electron at once (negative U), and there the charge +2 lies 0.41 eV higher. The level (+1/0) isn't settled: at a charge of 0, not every starting structure settled in the search for a distortion that traps its electron. It isn't known whether the defect can turn negative.", "At a charge of +1, it has 1 O at 1.90 Å, where O had 4 In at 2.14 to 2.23 Å (of which 4 In are now 2.39 to 3.22 Å away), and lies 0.9 Å off the site. At a charge of +3, it has 2 O at 1.84 Å, where O had 4 In at 2.14 to 2.23 Å (of which 4 In are now 2.57 to 3.72 Å away), and lies 1.7 Å off the site, and one In atom has moved 1.6 Å away from the defect's site.", "At a charge of −1 it or the atoms near it can rearrange, but the best such structure that was found misses being stable by 0.55 eV where it comes nearest: it has 4 In at 2.37 to 2.52 Å and 1 O at 2.84 Å, where O had 4 In at 2.14 to 2.23 Å and 1 O at 2.96 Å, and lies 0.3 Å off the site.", "These further numbers aren't settled. By r²SCAN's own states, at +3, +2, +1, 0 and −1, (+1/0) lies 0.41 eV inside the conduction band.", "These numbers aren't settled, and are only for information. With the Fermi level at the valence-band top, the formation energy came out at 3.74 eV or less at a charge of 0. A bound isn't a run's energy, but that of the next charge with a weakly bound carrier added. In mid-gap the formation energy came out at 1.08 eV.", "O₂ is taken as no richer than at 1000 K and 1 bar, and all else is at 0 K. With the Fermi level less than 0.94 eV above the valence-band top its energy is below zero, so it would form until it had pushed the Fermi level back.", "The size correction reaches 1.6 eV in the first supercell, so the energy at a charge of +3 is less sure. No charge more positive than +3 was calculated, though it may reach one, so a level may be missing, and the formation energy too high. Only the nearest neighbours are listed, so longer bonds may be left out. HSE06 often makes so wide a gap too narrow, by a few tenths of an eV or, in the widest, by over 2 eV, so levels may lie further from one edge or both than is given, and one just inside the true gap may be missed. The edges' error also passes into the formation energies of charged states, and of those with a shallow or localised carrier.", "The functionals r²SCAN and HSE06 agree that this defect can turn positive (a donor level), and that it is stable at a charge of +3, +1 and 0. A level counts here however deep it is, and needn't dope the crystal. Further charges may be stable in each. The defect has no settled list of charges in DD-RSH-CAM. The one level that can be compared is (+3/+1): r²SCAN, HSE06 and DD-RSH-CAM put it 77%, 75% and 75% of the way up their gaps, and differ by 2% of the gap. Levels that aren't settled in r²SCAN, HSE06 or DD-RSH-CAM are left out of this comparison, and the functionals may differ more on those. These results aren't independent: each hybrid starts from r²SCAN's structures and spins and tries no other charge, and r²SCAN takes HSE06's band edges. The programs differ too, since r²SCAN's energies are our DFT code's and a hybrid's are VASP's, which can account for part of any disagreement. In r²SCAN, the two programs put this defect's levels up to 0.02 eV apart, or 0.8% of the gap."]}, "run_times": {"this_property": ["Our DFT code, r²SCAN single point, 7 runs: from 7 s (40 atoms, 3×3×3 k-mesh) to 57 s (80 atoms, 1 k-point, charged cell) on 4 vCPUs, summing to 4.8 min.", "Our DFT code, HSE06 single point with band energies (40 atoms, 3×3×3 k-mesh, bands at 4 k-points): 1.7 min on 32 vCPUs (AMD EPYC).", "Our DFT code, r²SCAN single point with band energies (40 atoms, 32 k-points, bands at 4 k-points): 18 s on 4 vCPUs (AMD EPYC).", "Our DFT code, r²SCAN DFPT Γ-point phonons, permittivity and Born charges with their ground state (40 atoms, 3×3×3 k-mesh, further k-points of its own for the field's response): 2.6 min on 16 vCPUs (AMD EPYC).", "pydefect, finite-size charge corrections, 47 runs: 2 to 3 s each on 4 vCPUs (Intel Xeon), summing to 1.7 min.", "Its runs, timed or not, include those on the perfect crystal, and any on an element, but not those behind its hull of competing phases."]}}